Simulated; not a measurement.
{"material": "amorphous SiO₂/largely crystalline HfO₂ with an oxide layer of 75% Ba and 25% Ca", "family": "dipole layers between amorphous silica and largely crystalline hafnia", "design": {"dopant": "Ca", "codopant": "Ba", "share": 75}, "added_cations_1e14_per_cm2": {"Ba": 5.44, "Ca": 1.81}, "method": "Learned potentials made this structure. NEP89 quenched the two films, and PET-MAD relaxed them, and then, with every mass set to 25 u, melted the middle of the stack at 5000 K, held it at 3200 K for 4.5 ps, cooled it to 1400 K in 9 ps and then to 100 K, and relaxed it. r²SCAN at 500 eV (PAW, Γ point, dipole correction) then relaxed it for up to 12 steps, towards 0.12 eV/Å. Atoms tagged 0 stayed where the potentials put them, and those tagged 2 moved as one body. The undoped stacks' and crystalline oxides' values were calculated beforehand in the DFT code, with the same PAW files. A threshold shift is the vacuum step of a blank, which is the same stack with a layer of HfO₂, less this stack's.", "check_against_measurements": "This method missed its check: for six elements, differences between mean shifts were 0.32 V off, where 0.25 was allowed and predicting no change gives 0.44. That supports a large change's direction, and not its size. The other quantities are unchecked. No measured shift was compared for Ba. No measured shift was compared for Ca.", "limits": "There is no silicon channel, gate metal or fixed charge, and the layer was put at the interface by hand. The potentials have no explicit long-range electrostatics. PET-MAD's energies favour large dipoles more than r²SCAN's do, so it probably exaggerates differences between layers. The slab's free faces can set its gap. The melt's height is fixed by an assumed volume for each oxide, which the added thickness mostly repeats.", "note": "This is one small glass. Its step scatters from glass to glass by 0.6 to 1.2 V, depending on the layer, so only the mean of many is a prediction. A state's shares are as the DFT code divides it among the atoms, and another division would give other shares.", "zero_of_the_shifts": "The blank only adds HfO₂ to HfO₂, which should shift nothing, yet its vacuum step lies 0.26 ± 0.05 V from that of the stack with no layer, for an unknown cause. So the zero of these shifts is unsure by about that much, and those from the blank were mostly more negative than the measured ones.", "threshold_shift_of_all_cells_V": {"mean": -1.33, "standard_error": 0.085, "cells": 128, "mean_from_the_stack_with_no_layer": -1.065}, "r2SCAN": {"vacuum_step_hafnia_less_silica_eV": -0.586, "slab_gap_eV": 4.384, "highest_filled_state_shares": {"Si": 0.02, "O": 0.94, "Hf": 0.03, "Ba": 0.01, "Ca": 0.0}, "lowest_empty_state_shares": {"Si": 0.01, "O": 0.42, "Hf": 0.56, "Ba": 0.01, "Ca": 0.0}, "threshold_shift_V": -1.015, "largest_force_left_eV_per_angstrom": 0.243, "dopants": {"Ba": {"effective_coordination_number": 5.58, "oxygen_bond_angstrom": 2.716, "share_of_its_oxygens_on_Si": 0.59, "share_of_its_oxygens_on_Hf": 0.48}, "Ca": {"effective_coordination_number": 4.78, "oxygen_bond_angstrom": 2.323, "share_of_its_oxygens_on_Si": 0.2, "share_of_its_oxygens_on_Hf": 0.8}}, "Si_O_Si_bridges": 43, "oxygens_on_one_Si": 10, "O_O_bonds": 0}, "structure_from_the_learned_potentials": {"cell_angstrom": [10.5, 10.5, 29.0], "elements": "Si Si Si Si O Si O O O O O O O O Si O Si O O O O Si Si O Si O Si Si O Si O Si O O Si O O Si Si O Si O O O Si O Si O O O O O O O O Si O O O Si O O O O O O Si O O O Si O O O O Hf Hf Hf O O Hf O Hf O Hf O O Hf O O Hf Hf O O Hf Hf O O Hf Hf O O O O Hf O O Hf O Hf O O Hf O O O O O O O Hf O O O O Hf Hf O O O O O Hf Hf O O O O O O O O Hf Hf Ba Ba O O Ba Ca Ba O O Ba Ba O O O O Ca", "tags": "1011010101001010100110011001000000101001000111001101111100101101010111101222222221111221111221211111112211122121212122121112112122111222121222221111111111111111", "positions_angstrom": [[3.859, 0.177, 11.674], [0.029, 0.477, 6.042], [9.388, 10.461, 14.073], [2.2, 2.036, 9.872], [0.359, 4.674, 5.403], [10.18, 3.608, 10.565], [9.82, 3.483, 7.425], [0.39, 9.202, 11.453], [0.684, 6.24, 7.613], [9.054, 0.316, 12.42], [0.181, 1.954, 5.391], [3.672, 9.9, 7.695], [0.166, 7.343, 9.855], [10.15, 7.222, 5.414], [4.703, 3.698, 9.374], [7.643, 7.976, 5.492], [10.364, 6.046, 8.965], [6.54, 6.491, 7.29], [8.519, 3.264, 5.122], [4.667, 10.089, 10.321], [1.006, 5.404, 13.265], [5.299, 6.483, 8.302], [2.772, 0.63, 7.093], [0.409, 0.083, 14.397], [9.3, 9.626, 11.362], [7.267, 3.893, 7.345], [9.726, 9.904, 8.563], [2.49, 5.126, 13.924], [4.418, 3.445, 7.794], [9.18, 8.419, 5.919], [9.658, 9.838, 5.243], [4.358, 3.107, 6.224], [4.987, 6.878, 5.212], [2.139, 1.494, 8.321], [9.914, 5.041, 13.314], [1.559, 10.446, 6.251], [2.572, 0.851, 10.919], [0.732, 6.16, 5.983], [6.57, 6.749, 5.702], [5.112, 7.959, 8.992], [3.713, 6.039, 5.874], [9.44, 8.628, 7.538], [3.912, 6.239, 7.478], [5.844, 2.892, 10.068], [4.017, 9.164, 9.147], [3.618, 9.484, 12.721], [8.556, 4.02, 8.3], [9.779, 0.637, 7.487], [4.646, 1.382, 12.448], [9.074, 6.42, 12.999], [2.232, 6.563, 5.481], [0.688, 2.382, 10.395], [5.171, 5.353, 9.488], [6.602, 7.493, 13.537], [8.765, 3.28, 9.754], [8.118, 7.737, 13.096], [7.074, 5.351, 5.052], [8.817, 5.601, 8.623], [9.662, 3.936, 12.077], [9.993, 3.36, 5.814], [0.438, 4.862, 9.905], [3.201, 3.319, 9.991], [3.708, 4.437, 5.526], [0.775, 9.718, 8.977], [3.584, 1.677, 6.135], [9.388, 4.559, 14.716], [7.146, 3.866, 5.72], [3.599, 4.458, 12.885], [2.719, 8.405, 9.936], [8.85, 10.151, 9.872], [1.114, 8.63, 10.102], [5.812, 2.971, 5.49], [1.027, 8.714, 16.558], [0.725, 6.502, 23.896], [7.729, 6.501, 23.888], [4.228, 10.383, 22.418], [5.977, 2.547, 23.518], [7.728, 10.384, 22.42], [5.978, 4.018, 22.126], [9.48, 6.546, 21.933], [9.477, 2.547, 23.525], [0.605, 2.438, 20.105], [0.14, 3.665, 18.562], [6.057, 0.261, 17.937], [4.266, 9.73, 18.301], [5.979, 6.545, 21.933], [9.478, 4.018, 22.134], [4.045, 4.32, 18.463], [2.763, 5.836, 18.055], [4.194, 5.734, 20.259], [7.497, 9.333, 18.359], [7.728, 5.132, 22.415], [7.724, 3.695, 23.946], [2.771, 8.535, 19.07], [0.728, 5.134, 22.421], [4.132, 2.719, 13.924], [4.208, 2.9, 19.874], [7.944, 7.691, 19.484], [2.334, 2.409, 16.485], [2.549, 1.674, 19.862], [4.185, 3.255, 16.794], [5.967, 2.859, 14.357], [2.474, 1.298, 21.936], [2.477, 9.271, 22.134], [9.555, 1.024, 19.847], [4.128, 9.168, 16.402], [0.844, 10.482, 20.254], [0.726, 10.385, 22.421], [5.98, 1.295, 21.935], [6.136, 6.504, 19.769], [2.474, 6.549, 21.937], [3.111, 6.538, 14.377], [4.228, 5.133, 22.417], [2.448, 0.617, 17.993], [4.229, 6.5, 23.891], [5.822, 5.339, 18.182], [9.477, 9.269, 22.129], [4.228, 3.692, 23.944], [7.709, 5.288, 20.342], [5.978, 9.267, 22.129], [9.421, 6.365, 19.801], [8.881, 2.561, 18.78], [5.562, 8.25, 18.854], [0.727, 1.252, 23.896], [0.359, 2.778, 16.792], [0.985, 9.401, 18.336], [2.478, 2.546, 23.521], [9.491, 10.107, 18.307], [7.726, 8.943, 23.946], [0.724, 8.944, 23.946], [7.756, 0.137, 20.27], [2.202, 3.256, 18.427], [2.287, 6.705, 19.729], [2.476, 7.797, 23.522], [4.228, 8.942, 23.945], [0.728, 3.695, 23.948], [7.455, 8.456, 16.649], [7.728, 1.252, 23.895], [4.117, 0.242, 20.18], [4.227, 1.25, 23.89], [2.478, 4.019, 22.132], [9.477, 1.298, 21.939], [5.978, 7.795, 23.518], [9.477, 7.796, 23.519], [7.184, 2.333, 11.99], [4.496, 7.035, 12.058], [8.285, 0.844, 14.82], [0.74, 5.282, 20.235], [5.965, 10.277, 15.01], [2.31, 9.544, 14.827], [5.133, 6.842, 16.117], [0.398, 7.672, 19.256], [9.553, 5.327, 18.097], [8.107, 2.998, 16.174], [9.704, 7.081, 16.083], [2.403, 3.84, 14.948], [8.88, 8.827, 14.083], [8.245, 8.423, 11.613], [3.267, 1.265, 15.056], [6.084, 1.691, 19.784]]}, "structure_after_r2SCAN": {"cell_angstrom": [10.5, 10.5, 29.0], "elements": "Si Si Si Si O Si O O O O O O O O Si O Si O O O O Si Si O Si O Si Si O Si O Si O O Si O O Si Si O Si O O O Si O Si O O O O O O O O Si O O O Si O O O O O O Si O O O Si O O O O Hf Hf Hf O O Hf O Hf O Hf O O Hf O O Hf Hf O O Hf Hf O O Hf Hf O O O O Hf O O Hf O Hf O O Hf O O O O O O O Hf O O O O Hf Hf O O O O O Hf Hf O O O O O O O O Hf Hf Ba Ba O O Ba Ca Ba O O Ba Ba O O O O Ca", "tags": "1011010101001010100110011001000000101001000111001101111100101101010111101222222221111221111221211111112211122121212122121112112122111222121222221111111111111111", "positions_angstrom": [[3.898, 0.075, 11.674], [0.029, 0.477, 6.042], [9.402, 10.325, 14.176], [2.226, 2.011, 9.884], [0.359, 4.674, 5.403], [10.159, 3.505, 10.505], [9.82, 3.483, 7.425], [0.493, 9.175, 11.442], [0.684, 6.24, 7.613], [9.185, 0.239, 12.51], [0.181, 1.954, 5.391], [3.672, 9.9, 7.695], [0.216, 7.289, 9.873], [10.15, 7.222, 5.414], [4.693, 3.688, 9.375], [7.643, 7.976, 5.492], [10.376, 6.009, 8.972], [6.54, 6.491, 7.29], [8.519, 3.264, 5.122], [4.698, 10.082, 10.281], [0.926, 5.174, 13.138], [5.299, 6.483, 8.302], [2.772, 0.63, 7.093], [0.397, 0.057, 14.645], [9.402, 9.605, 11.393], [7.267, 3.893, 7.345], [9.726, 9.904, 8.563], [2.367, 4.79, 13.834], [4.418, 3.445, 7.794], [9.18, 8.419, 5.919], [9.658, 9.838, 5.243], [4.358, 3.107, 6.224], [4.987, 6.878, 5.212], [2.139, 1.494, 8.321], [9.832, 4.853, 13.216], [1.559, 10.446, 6.251], [2.645, 0.852, 10.942], [0.732, 6.16, 5.983], [6.57, 6.749, 5.702], [5.149, 7.963, 8.962], [3.713, 6.039, 5.874], [9.44, 8.628, 7.538], [3.912, 6.239, 7.478], [5.833, 2.891, 10.071], [4.045, 9.153, 9.128], [3.587, 9.274, 12.57], [8.556, 4.02, 8.3], [9.779, 0.637, 7.487], [4.754, 1.145, 12.541], [9.054, 6.271, 12.912], [2.232, 6.563, 5.481], [0.693, 2.3, 10.373], [5.153, 5.352, 9.485], [6.622, 7.429, 13.371], [8.745, 3.205, 9.695], [8.172, 7.64, 13.013], [7.074, 5.351, 5.052], [8.817, 5.601, 8.623], [9.571, 3.772, 11.992], [9.993, 3.36, 5.814], [0.412, 4.785, 9.881], [3.182, 3.33, 9.973], [3.708, 4.437, 5.526], [0.782, 9.669, 8.943], [3.584, 1.677, 6.135], [9.258, 4.339, 14.587], [7.146, 3.866, 5.72], [3.53, 4.082, 12.892], [2.753, 8.364, 9.868], [8.93, 10.186, 9.919], [1.155, 8.592, 10.067], [5.812, 2.971, 5.49], [0.973, 8.191, 16.285], [0.594, 5.894, 23.61], [7.598, 5.893, 23.603], [4.097, 9.775, 22.132], [5.847, 1.939, 23.233], [7.597, 9.777, 22.134], [5.847, 3.41, 21.84], [9.349, 5.938, 21.647], [9.346, 1.939, 23.239], [0.511, 1.821, 19.823], [-0.018, 3.096, 18.357], [5.925, -0.299, 17.71], [4.14, 9.149, 18.045], [5.848, 5.937, 21.647], [9.348, 3.41, 21.848], [3.89, 3.734, 18.06], [2.602, 5.245, 17.762], [4.059, 5.099, 19.939], [7.36, 8.773, 18.121], [7.598, 4.524, 22.13], [7.593, 3.087, 23.66], [2.656, 7.927, 18.815], [0.597, 4.526, 22.135], [4.168, 2.514, 14.088], [4.082, 2.3, 19.453], [7.8, 7.094, 19.193], [1.932, 1.873, 16.097], [2.435, 1.071, 19.558], [4.033, 2.813, 16.284], [6.043, 2.846, 14.226], [2.344, 0.69, 21.65], [2.346, 8.663, 21.849], [9.428, 0.417, 19.576], [4.048, 8.676, 16.125], [0.713, 9.869, 19.983], [0.595, 9.777, 22.135], [5.849, 0.687, 21.65], [5.994, 5.886, 19.481], [2.343, 5.941, 21.652], [3.048, 6.194, 14.249], [4.097, 4.525, 22.131], [2.299, -0.003, 17.734], [4.099, 5.892, 23.605], [5.707, 4.728, 17.866], [9.346, 8.661, 21.844], [4.098, 3.084, 23.658], [7.566, 4.694, 20.057], [5.848, 8.659, 21.843], [9.277, 5.794, 19.535], [8.71, 2.004, 18.632], [5.43, 7.64, 18.552], [0.596, 0.644, 23.61], [0.032, 2.266, 16.552], [0.885, 8.824, 18.079], [2.347, 1.939, 23.235], [9.365, 9.498, 18.045], [7.595, 8.335, 23.66], [0.594, 8.337, 23.661], [7.625, -0.472, 19.993], [2.043, 2.645, 18.027], [2.155, 6.1, 19.443], [2.346, 7.189, 23.237], [4.098, 8.334, 23.659], [0.597, 3.087, 23.663], [7.317, 7.939, 16.386], [7.597, 0.644, 23.609], [3.985, -0.343, 19.906], [4.096, 0.642, 23.604], [2.347, 3.411, 21.846], [9.346, 0.69, 21.653], [5.847, 7.187, 23.233], [9.346, 7.188, 23.233], [7.171, 2.175, 11.988], [4.41, 6.807, 12.001], [8.17, 0.582, 14.859], [0.599, 4.673, 19.947], [5.906, 9.87, 14.831], [2.241, 9.166, 14.655], [5.14, 6.386, 15.875], [0.267, 7.054, 18.925], [9.368, 4.732, 17.851], [7.889, 2.807, 16.112], [9.599, 6.631, 15.963], [2.081, 3.51, 14.837], [8.992, 8.658, 14.043], [8.36, 8.381, 11.566], [3.149, 0.86, 14.8], [6.0, 1.148, 19.522]]}, "run_times": ["melt and quench of 2 cells with the learned potential PET-MAD, 64 runs (160 atoms): 2,040 to 4,809 s each on 4 vCPUs (AMD EPYC, Intel Xeon).", "r²SCAN relaxation, 128 runs (160 atoms): 93 to 1,182 s each on 16 vCPUs (AMD EPYC, Intel Xeon).", "HSE06 single point, 4 runs (160 atoms): 399 to 710 s each on 16 vCPUs (AMD EPYC, Intel Xeon)."]}